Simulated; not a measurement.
{"material": "amorphous Zn₇₀Zr₂₂In₈ oxide", "nominal_atomic_percent": {"In": 3.54, "O": 55.75, "Zn": 30.97, "Zr": 9.73}, "how_its_cells_were_made": "The learned potential PET-MAD-S 1.6 cooled 6 melts of about 102 atoms (starting temperature 3300 to 4000 K) at 73 to 89 K/ps, with its pressure corrected to DFT's, to 45% of their starting temperature, and then to 300 K in a few ps. VASP, in r²SCAN+rVV10 without spin, then relaxed each glass's atoms and volume at 0 K. Springs kept the hot anions from pairing. So fast a quench leaves more disorder than a real glass has, and the composition may really crystallise or unmix.", "cell": "Number 2 of 6. One cell's values scatter about the glass's.", "atoms_in_the_cell": {"In": 4, "O": 58, "Zn": 32, "Zr": 10}, "structure": {"method": "A learned potential's quench, last relaxed in r²SCAN+rVV10 by our DFT code.", "cubic_cell_side_angstrom": 10.899, "positions_angstrom": {"In": [[9.42, 3.22, 5.02], [9.94, 0.34, 7.09], [6.38, 10.77, 4.57], [3.32, 9.56, 2.08]], "O": [[7.08, 3.36, 9.02], [3.54, 10.36, 8.04], [9.73, 9.95, 8.93], [7.66, 8.8, 0.38], [4.77, 1.79, 0.73], [9.36, 2.29, 10.45], [1.88, 5.35, 10.27], [0.16, 2.14, 8.01], [8.36, 1.46, 7.71], [4.26, 9.71, 0.07], [4.67, 4.5, 10.01], [7.73, 7.07, 7.47], [9.5, 5.02, 0.87], [6.9, 3.48, 1.24], [0.68, 7.74, 4.36], [0.09, 7.06, 6.91], [0.03, 4.63, 5.56], [2.07, 5.17, 7.23], [7.15, 6.19, 10.23], [2.11, 2.2, 3.79], [9.58, 7.91, 2.4], [6.07, 6.12, 4.56], [10.88, 10.44, 3.63], [9.08, 9.52, 6.16], [3.06, 5.25, 4.42], [3.98, 8.01, 3.2], [1.61, 8.08, 8.99], [2.78, 7.61, 6.21], [4.97, 2.92, 3.92], [8.43, 4.06, 6.65], [3.0, 2.12, 9.41], [2.43, 0.54, 1.65], [10.07, 4.98, 8.54], [4.47, 6.08, 1.32], [6.49, 9.22, 8.56], [2.87, 3.58, 1.6], [5.69, 9.04, 5.64], [6.98, 0.58, 10.55], [4.38, 7.23, 8.99], [1.54, 10.71, 9.88], [10.35, 7.29, 10.55], [2.4, 1.91, 6.38], [5.32, 3.67, 6.58], [10.12, 10.45, 0.73], [8.11, 1.34, 2.21], [5.53, 0.84, 6.27], [7.15, 6.45, 2.07], [8.48, 3.99, 3.39], [2.9, 10.29, 4.3], [10.66, 2.37, 2.27], [8.06, 9.83, 3.64], [1.1, 5.59, 2.44], [5.17, 0.17, 2.87], [8.76, 6.9, 5.0], [10.4, 1.47, 5.27], [1.01, 10.48, 6.7], [7.63, 1.72, 4.8], [1.57, 8.66, 1.15]], "Zn": [[0.65, 7.56, 2.4], [6.05, 5.09, 0.57], [3.65, 6.21, 10.5], [6.83, 2.81, 3.27], [1.3, 8.64, 7.12], [3.35, 8.95, 9.39], [3.82, 8.71, 5.0], [6.41, 0.66, 1.5], [7.89, 5.78, 3.68], [3.09, 5.49, 2.46], [2.96, 3.64, 10.55], [9.17, 0.71, 3.74], [3.39, 0.64, 10.73], [3.4, 6.43, 7.63], [1.17, 3.46, 6.93], [8.33, 8.99, 7.93], [6.79, 7.46, 5.74], [0.82, 6.14, 8.75], [6.16, 9.71, 10.43], [4.85, 4.72, 4.96], [0.39, 5.6, 0.54], [6.34, 7.26, 8.92], [6.24, 2.45, 10.49], [0.47, 0.55, 1.81], [8.88, 0.35, 10.21], [6.92, 2.27, 6.63], [1.16, 3.6, 2.71], [5.4, 4.11, 8.37], [5.31, 10.14, 7.35], [4.21, 2.19, 5.83], [5.5, 7.04, 2.78], [8.65, 9.66, 1.77]], "Zr": [[1.49, 6.13, 5.3], [3.76, 1.98, 2.52], [9.71, 8.66, 4.4], [8.49, 6.93, 0.6], [2.06, 0.86, 8.22], [1.45, 0.58, 4.82], [8.98, 3.14, 1.36], [9.08, 3.14, 8.64], [0.36, 9.13, 10.41], [9.32, 5.92, 6.87]]}}, "density": {"method": "The volume that VASP's r²SCAN+rVV10 gave after the learned potential's quench.", "known_error": "It was 4% from the measured density (root mean square) in 45 oxide glasses and dense films.", "g_per_cm3": 5.63}, "thermal_conductivity": {"method": "Calculated by the harmonic theory of Allen and Feldman, in r²SCAN+rVV10 without spin, by our plane-wave PAW DFT code. That relaxed the cell's atoms again at its volume, to 0.003 eV/Å, and found its force constants by perturbation theory, at 500 eV and Γ. They were interpolated to 4×4×4 wavevectors, with the long-ranged forces of the Born charges. A mode's diffusivity sums its couplings to the others by the heat flux, and we gave that sum's delta function a Gaussian's standard deviation of 0.9 meV, which is four spacings of the lower half of the modes. The modes have Bose–Einstein statistics, and the structure is frozen at every temperature. Anharmonicity, the long free paths of sound waves, any electrons' heat and a film's interfaces are left out.", "known_error": "It usually reads low, and it failed its check on films. For about 55 bulk oxide glasses at room temperature, it gave a median 0.8 of the measured value, and 0.65 to 1.1 for eight in ten. About a quarter of those were measured as diffusivities, which we multiplied by our own heat capacities. For 19 oxide and nitride films the median was 0.8 too, but that range was 0.5 to 1.6, and it predicted the changes between one laboratory's films no better than assuming none. In–Zn and In–Ga–Zn oxides read 0.45 to 0.75, and no oxide of Hf or Zr could be checked. Other temperatures are nearly unchecked, and the cold values can be much lower still, as Si₃N₄'s was at 100 K.", "at_300_k_w_per_m_k": 0.854, "along_x_y_and_z_at_300_k_w_per_m_k": [0.876, 0.866, 0.82], "by_temperature_w_per_m_k": {"100 K": 0.483, "150 K": 0.636, "200 K": 0.738, "250 K": 0.807, "300 K": 0.854, "400 K": 0.911, "500 K": 0.942, "600 K": 0.959}}, "dielectric_response": {"method": "Perturbation theory in r²SCAN+rVV10 by our DFT code, on a shifted 2×2×2 mesh, with the ions' part from the harmonic modes at Γ. One soft mode can dominate that part in a cell.", "known_error": "These weren't themselves checked against measurements. In 356 oxide cells both constants were a median 2% above those of a method in VASP, whose static constant erred by about 25% against measured oxides. That one was 1.6 to 1.8 times too high for five of nine films with much La or Zr, and only 0.4 to 0.6 of the four highest measured constants, those of Nb₂O₅, SrTa₂O₆, LaLuO₃ and a bismuth borate.", "electronic_dielectric_constant": 4.27, "static_dielectric_constant": 16.4, "mean_born_charges_e": {"In": 3.24, "O": -2.29, "Zn": 2.13, "Zr": 5.13}}, "run_times": ["r²SCAN+rVV10 relaxation, perturbation theory with a field and Allen–Feldman sums in our DFT code (104 atoms): 746 s on 16 vCPUs (AMD EPYC)."]}